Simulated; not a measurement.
{"formula": "HfZrPt", "space_group": "Pnma", "property": "relaxed structure and formation energy", "method": {"name": "r²SCAN", "program": "our DFT code", "known_error": "On alloys and other crystals with few anions or none in our tests, it missed measured formation enthalpies by 0.05 eV per atom and volumes by 1.5% on average. Its competing phases and elements may have used any of our builds. Put on one zero, their energies agreed within 0.13 meV per atom in nine of ten, but about one magnetic run in fifty ended in another state."}, "notes": ["A learned potential took the relaxation's first steps, and DFT finished it. No distortion of lower symmetry was looked for, except any that an order of spins or orbitals brings, so the crystal may be unstable against one.", "The values with spin–orbit coupling rest on a further run, with no atom moved. All the others leave it out. In our tests on six compounds, our DFT code and VASP differed by 0.01 eV per atom on average in the coupling's effect on the formation energy.", "The hull is built from a list of measured and predicted phases of these elements, in the same method. Most of those were relaxed by a learned potential and then loosely by DFT, which in a few left the potential's cell as it was.", "In our tests the cohesive energies of 22 transition metals missed by 0.4 eV per atom on average, and a compound carries its elements' errors in proportion.", "The states at the Fermi level are averaged over about 0.1 eV.", "The formation energy is relative to hcp Hf, ω-Zr (lower in r²SCAN than its usual form) and fcc Pt."], "structure": {"cell": {"a": 6.734, "b": 4.528, "c": 8.097}, "sites": [["Hf", "4c", 0.1553, 0.25, 0.0821], ["Zr", "4c", 0.0122, 0.25, 0.6779], ["Pt", "4c", 0.2576, 0.25, 0.4086]], "relaxed_in": "r²SCAN", "before_relaxation": {"source": "a guess, made by putting other elements into another crystal's structure, and relaxing or resizing it with learned potentials", "space_group": "Pnma", "cell": {"a": 6.864, "b": 4.457, "c": 8.091}, "sites": [["Hf", "4c", 0.1487, 0.25, 0.0822], ["Zr", "4c", 0.0157, 0.25, 0.6736], ["Pt", "4c", 0.2579, 0.25, 0.4017]]}}, "values": {"formation_energy_eV_per_atom": -0.842, "energy_above_hull_meV_per_atom": 0, "cohesive_energy_eV_per_atom": 6.75, "band_gap_eV": 0.0, "states_at_fermi_level_per_eV_per_atom": 0.62, "unenhanced_sommerfeld_coefficient_mJ_per_K2_per_mol_of_atoms": 1.47, "density_g_per_cm3": 12.51, "volume_Å3_per_atom": 20.57, "magnetic_order": "none", "formation_energy_with_spin_orbit_eV_per_atom": -0.858, "band_gap_with_spin_orbit_eV": 0.0, "states_at_fermi_level_with_spin_orbit_per_eV_per_atom": 0.59, "dimensions_of_bonding": 3, "is_polar": false, "nearest_neighbours_Å": {"Hf–Pt": 2.68, "Zr–Pt": 2.74}, "neighbours": {"Hf": "4 Pt (1 at 2.68 and 3 at 2.73 Å), 6 Zr (3 at 3.19, 2 at 3.28 and 1 at 3.41 Å) and 2 Hf at 3.36 Å", "Zr": "5 Pt (1 at 2.74, 2 at 2.99 and 2 at 3.32 Å), 6 Hf (3 at 3.19, 2 at 3.28 and 1 at 3.41 Å) and 4 Zr (2 at 3.56 and 2 at 3.67 Å)", "Pt": "4 Hf (1 at 2.68 and 3 at 2.73 Å) and 5 Zr (1 at 2.74, 2 at 2.99 and 2 at 3.32 Å)"}, "lowest_mixture_of_other_formulas": [{"formula": "Hf2Pt", "space_group": "Fd-3m", "share_of_atoms": 0.5, "formation_energy_eV_per_atom": -0.846, "structure_is_by_analogy": true}, {"formula": "Zr2Pt", "space_group": "I4/mcm", "share_of_atoms": 0.5, "formation_energy_eV_per_atom": -0.825, "structure_is_by_analogy": true}], "energy_above_that_mixture_meV_per_atom": -6}, "notes_on_the_results": {"notes": ["Learned potentials relaxed some other structures of this formula and put them higher, and DFT didn't calculate them, so one may still be lower. The nearest is in space group Fmmm, and is estimated to lie about 30 meV per atom higher.", "The relaxed crystal is itself among the listed phases, one built by analogy with a form of HfZrP.", "No lower state came from starting with parallel or opposed spins. The first, coarse run had moments, which died in the relaxation."]}, "run_times": {"relaxation_and_ground_state": ["The learned potential PET-MAD, first guess at the structure, which DFT may not use (12 atoms): 11 s on 4 vCPUs (AMD EPYC).", "Our DFT code, r²SCAN single point, 7 runs (12 atoms): from 14 s (144 k-points, light settings) to 51 s (144 k-points, spin-polarised, light settings) on 4 vCPUs (AMD EPYC), summing to 4.2 min.", "Our DFT code, r²SCAN single point, 4 runs: from 13 s (12 atoms, 360 k-points) to 40 s (24 atoms, 72 k-points, spin-polarised, light settings) on 16 vCPUs (AMD EPYC), summing to 98 s.", "Our DFT code, r²SCAN relaxation, 2 runs (12 atoms, 144 k-points, spin-polarised, 8 steps): 25 to 36 s each on 16 vCPUs (AMD EPYC).", "Our DFT code, r²SCAN single point with band energies (12 atoms, 200 k-points, bands at 176 k-points): 15 s on 16 vCPUs (AMD EPYC).", "Our DFT code, r²SCAN single point with density of states (12 atoms, 108 k-points, 864-point k-mesh for the density of states): 15 s on 16 vCPUs (AMD EPYC).", "Our DFT code, r²SCAN+SOC single point with density of states (12 atoms, 108 k-points, 864-point k-mesh for the density of states): 49 s on 16 vCPUs (AMD EPYC).", "Together these used 81 vCPU-minutes."]}}